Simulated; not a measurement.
{"material": "amorphous Ga₈₅Si₁₅ oxide", "family": "amorphous oxide semiconductors", "design": {"base": "Ga", "second": "Si", "second_percent": 15, "third": null, "third_percent": 0, "fourth": null, "fourth_percent": 0}, "nominal_atomic_percent": {"Ga": 33.01, "O": 61.17, "Si": 5.83}, "method": "One cell of this glass, which learned potentials quenched from the melt and DFT then relaxed. One cell's values scatter about the glass's. Springs kept the hot anions from pairing. So fast a quench leaves more disorder than a real glass has, and the composition may really crystallise or unmix. VASP then calculated the cells in r²SCAN+rVV10 at one k-point, without spin. A cell counts as relaxed if no force is over 0.15 eV/Å. A learned potential proposes how the ions follow a strain or a field, and directions in which it slides are pinned. That can leave one cell's modulus a fifth too high. The moduli are Voigt's averages, an upper bound. Neighbours are counted within 1.32 times the cation's usual distance to its three nearest anions, and their means are over the cations. The mean bond length averages each kind of bond's median. The formation energy is from the elements' crystals and molecules, whose runs had their own cutoff and k-meshes, with no correction. The electrons' responses are plain r²SCAN's. The spectrum is of independent electrons on a finer mesh, with the empty bands raised by HSE06's shift. Tauc's line is fitted where α is 30,000 to 200,000 per cm, and no gap is given where it ends well below the cells' lowest transitions. The index is at 633 nm, from ε∞ in a finite field, with that spectrum's dispersion.", "check_against_measurements": {"summary": "Against measurements on dense films and bulk glasses of oxides and oxynitrides, this method's mean error, and its root-mean-square error in a change, were: density 1% low and 5% (45 cases); Young's modulus 18% low and 21% (29 cases); index 1% high and 3% (34 cases); dielectric constant κ 3% low and 37% (76 cases); Tauc gap 13% low and 23% (31 cases, and 1 with no value). Over amorphous materials of all sorts, they were 1% high and 2% for 50 bond lengths, and 1% high and 13% for 53 coordination numbers. No formation energy or thermal conductivity was compared.", "properties": {"density": {"bar": "met", "least_change_taken_as_resolved": "12%"}, "Young's modulus": {"bar": "missed, with an error in a change of 21% (23% among films), against a bar of 11% and 64% for predicting no change", "least_change_taken_as_resolved": "26%"}, "refractive index": {"bar": "missed, with an error in a change of 4.1% among films, against a bar of 3.5% and 19% for predicting no change", "least_change_taken_as_resolved": "7%"}, "dielectric constant κ": {"bar": "missed, with an error in a change of 37% (45% among films), against a bar of 15% and 90% for predicting no change", "least_change_taken_as_resolved": "57%"}, "mean bond length": {"bar": "missed, with an error in a change of 2.7% among films, against a bar of 2% and 22% for predicting no change", "least_change_taken_as_resolved": "4%"}, "mean coordination number": {"bar": "missed, with an error in a change of 13% (15% among films), against a bar of 10% and 69% for predicting no change", "least_change_taken_as_resolved": "17%"}}}, "atoms_in_the_cell": {"Ga": 34, "O": 63, "Si": 6}, "density_g_per_cm3": 4.464, "mean_coordination": 4.35, "mean_bond_length_angstrom": 1.845, "formation_energy_ev_per_atom": -2.134, "static_dielectric_constant": 11.034, "refractive_index": 1.778, "electronic_dielectric_constant": 3.086, "hse06_gap_between_levels_at_gamma_ev": 3.691, "failures": ["It gave no elastic constants. They came out unstable, which this method's noise can cause."], "structure_from_the_learned_potential": {"cubic_cell_side_angstrom": 11.041, "positions_angstrom": {"Ga": [[5.736, 6.895, 7.348], [0.751, 6.906, 3.546], [0.386, 2.357, 0.311], [9.795, 0.162, 1.438], [6.021, 10.838, 4.287], [2.247, 7.281, 0.763], [6.071, 4.021, 7.393], [6.75, 6.033, 4.736], [10.671, 7.842, 6.375], [10.663, 10.944, 9.484], [3.828, 1.723, 8.548], [8.77, 6.011, 0.232], [6.848, 0.6, 10.761], [3.003, 8.349, 6.827], [5.912, 5.007, 10.388], [3.915, 5.514, 5.057], [7.349, 9.04, 0.726], [4.722, 6.103, 2.015], [4.492, 9.25, 1.934], [3.825, 2.209, 5.772], [5.113, 9.707, 8.923], [7.451, 8.941, 6.374], [6.439, 1.091, 7.09], [0.009, 9.836, 3.527], [10.437, 2.208, 3.4], [8.901, 2.669, 8.751], [2.938, 2.591, 3.049], [1.527, 0.144, 6.782], [8.503, 3.251, 0.605], [1.408, 8.93, 9.056], [10.625, 8.236, 0.32], [0.347, 4.887, 9.979], [1.188, 4.356, 4.628], [9.546, 10.921, 6.765]], "O": [[5.713, 4.851, 5.805], [2.653, 1.634, 1.497], [6.999, 3.106, 1.657], [9.705, 0.954, 8.317], [0.109, 0.567, 0.06], [9.182, 3.379, 3.931], [10.123, 0.402, 3.334], [4.378, 3.924, 10.439], [6.281, 9.904, 10.35], [7.242, 2.64, 7.65], [6.21, 8.835, 2.05], [3.163, 1.258, 10.102], [1.23, 8.13, 7.353], [7.729, 10.954, 6.627], [1.205, 10.705, 8.514], [10.201, 3.336, 10.254], [5.902, 5.484, 8.537], [10.366, 6.104, 6.421], [3.171, 3.754, 4.89], [5.326, 1.286, 0.782], [3.447, 8.982, 8.538], [2.82, 1.155, 4.448], [10.469, 6.339, 10.571], [4.066, 6.916, 6.426], [10.409, 9.157, 9.659], [3.704, 10.283, 0.673], [10.774, 5.376, 3.706], [8.646, 7.802, 0.482], [9.398, 4.084, 7.762], [0.859, 4.921, 8.283], [0.025, 0.054, 5.787], [9.244, 4.795, 1.607], [1.596, 3.724, 11.01], [1.794, 10.005, 3.283], [5.831, 6.264, 0.622], [10.396, 9.465, 1.782], [3.606, 7.627, 1.92], [7.892, 2.009, 10.251], [6.627, 9.274, 4.826], [4.332, 10.198, 3.585], [2.6, 5.944, 10.608], [1.479, 8.554, 10.801], [8.135, 5.873, 3.667], [0.727, 7.163, 1.778], [4.77, 2.622, 3.073], [2.11, 6.03, 4.507], [5.363, 1.081, 5.596], [1.092, 3.013, 3.299], [5.317, 0.499, 8.482], [9.944, 2.181, 1.528], [5.127, 6.174, 3.786], [8.172, 10.757, 0.714], [7.194, 7.02, 6.216], [11.031, 8.269, 4.548], [6.13, 8.653, 7.81], [6.738, 0.834, 3.008], [4.538, 3.008, 7.439], [7.766, 4.684, 10.469], [2.686, 1.481, 7.101], [2.765, 9.949, 5.803], [0.361, 3.682, 6.052], [3.399, 4.719, 1.773], [9.322, 9.029, 6.764]], "Si": [[10.751, 4.703, 7.143], [2.903, 10.581, 4.25], [9.284, 4.85, 3.267], [3.075, 4.51, 0.18], [3.663, 0.834, 0.524], [5.99, 2.031, 2.241]]}}, "structure_relaxed_by_dft": {"cubic_cell_side_angstrom": 10.968, "positions_angstrom": {"Ga": [[5.702, 6.905, 7.322], [0.738, 6.907, 3.5], [0.474, 2.307, 0.425], [9.67, 0.162, 1.493], [6.031, 10.755, 4.247], [2.212, 7.191, 0.709], [6.172, 4.047, 7.235], [6.719, 6.125, 4.648], [10.588, 7.751, 6.356], [10.571, 10.885, 9.482], [3.863, 1.916, 8.595], [8.745, 5.948, 0.148], [6.727, 0.56, 10.631], [2.968, 8.274, 6.795], [5.904, 4.901, 10.259], [3.913, 5.489, 4.989], [7.287, 8.94, 0.747], [4.728, 6.091, 1.943], [4.427, 9.168, 1.935], [3.826, 2.203, 5.747], [5.016, 9.68, 8.898], [7.424, 8.91, 6.337], [6.401, 1.097, 7.085], [10.936, 9.839, 3.628], [10.286, 2.244, 3.457], [8.857, 2.652, 8.735], [2.874, 2.561, 3.052], [1.56, 0.209, 6.767], [8.443, 3.196, 0.618], [1.345, 8.861, 9.009], [10.548, 8.207, 0.384], [0.311, 4.761, 9.832], [1.171, 4.355, 4.593], [9.513, 10.848, 6.74]], "O": [[5.742, 4.815, 5.643], [2.523, 1.625, 1.476], [6.873, 3.14, 1.605], [9.657, 0.964, 8.271], [0.114, 0.527, 0.142], [9.007, 3.435, 3.919], [9.95, 0.436, 3.411], [4.348, 3.79, 10.238], [6.18, 9.758, 10.322], [7.287, 2.634, 7.547], [6.129, 8.664, 2.054], [3.069, 1.229, 10.017], [1.21, 8.016, 7.328], [7.687, 10.887, 6.585], [1.153, 10.632, 8.458], [10.171, 3.219, 10.215], [5.921, 5.457, 8.441], [10.338, 6.002, 6.326], [3.134, 3.74, 4.857], [5.216, 1.279, 0.776], [3.384, 8.92, 8.508], [2.756, 1.147, 4.458], [10.43, 6.265, 10.395], [4.052, 6.857, 6.386], [10.299, 9.09, 9.629], [3.622, 10.196, 0.679], [10.701, 5.359, 3.667], [8.607, 7.719, 0.502], [9.369, 4.112, 7.801], [0.946, 4.783, 8.161], [0.067, 0.026, 5.735], [9.18, 4.765, 1.566], [1.609, 3.716, 10.913], [1.765, 9.904, 3.303], [5.822, 6.205, 0.525], [10.291, 9.406, 1.87], [3.532, 7.549, 1.912], [7.806, 1.967, 10.188], [6.729, 9.194, 4.708], [4.313, 10.14, 3.575], [2.727, 5.92, 10.472], [1.469, 8.536, 10.761], [8.105, 5.989, 3.568], [0.668, 7.054, 1.71], [4.703, 2.538, 3.098], [2.105, 6.026, 4.462], [5.326, 1.012, 5.586], [1.038, 3.015, 3.245], [5.357, 0.588, 8.591], [9.853, 2.163, 1.567], [5.092, 6.22, 3.72], [8.082, 10.668, 0.686], [7.183, 6.988, 6.208], [10.928, 8.216, 4.552], [6.029, 8.692, 7.704], [6.725, 0.837, 2.946], [4.627, 3.027, 7.345], [7.754, 4.589, 10.326], [2.721, 1.536, 7.133], [2.776, 9.895, 5.81], [0.289, 3.556, 5.946], [3.467, 4.635, 1.699], [9.28, 8.961, 6.793]], "Si": [[10.709, 4.612, 7.066], [2.882, 10.501, 4.252], [9.199, 4.885, 3.22], [3.096, 4.46, 0.112], [3.563, 0.814, 0.516], [5.918, 2.019, 2.21]]}}, "run_times": ["melt and quench on the learned potential PET-MAD-S 1.6 (with VASP's single points, to correct its pressure), 6 runs (103 atoms): 2,880 to 6,030 s each on 16 vCPUs (AMD EPYC).", "r²SCAN+rVV10 relaxation in VASP, 6 runs (103 atoms): 545 to 1,643 s each on 16 vCPUs (AMD EPYC, Intel Xeon).", "r²SCAN response to a field in VASP, 4 runs (103 atoms): 1,104 to 2,531 s each on 16 vCPUs (AMD EPYC, Intel Xeon).", "r²SCAN+rVV10 force constants in VASP, 4 runs (103 atoms): 1,294 to 1,974 s each on 16 vCPUs (AMD EPYC, Intel Xeon).", "r²SCAN+rVV10 elastic constants in VASP, 5 runs (103 atoms): 1,675 to 3,110 s each on 16 vCPUs (AMD EPYC, Intel Xeon).", "HSE06 levels in VASP, 4 runs (103 atoms): 239 to 501 s each on 16 vCPUs (AMD EPYC, Intel Xeon).", "r²SCAN optical spectrum in VASP, 4 runs (103 atoms): 1,172 to 3,332 s each on 16 vCPUs (AMD EPYC, Intel Xeon).", "r²SCAN+rVV10 elastic constants in VASP, with no result: 2,292 s on 16 vCPUs (Intel Xeon)."]}